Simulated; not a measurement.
{"formula": "ScZr2N3", "space_group": "Immm", "property": "orbital make-up of the electronic states", "method": {"name": "r²SCAN, with Löwdin's projections of the states", "program": "our DFT code", "known_error": "In our tests on 61 crystals, our DFT code and VASP agreed within 0.05 eV on a centre and 1 point on a share nine times in ten, but another choice of orbitals often changes a share by 10 to 60% of itself, and typically moves a centre by 0.1 eV, or by 0.3 for an early metal's d and 0.7 for a metal's p."}, "notes": ["Our DFT code projects the states on free atoms' orbitals, made orthogonal by Löwdin's method, and our own script averages over energy, so counts and shares are approximate.", "A shell's centre is the mean energy of the middle 80% of its filled states, over all its element's atoms, and its marks are the means around their 10% and 90% points. Its count includes its share of the bonds, so a formally empty shell has one too.", "What a shell has below the lowest energy that is counted, as in the 2s bands of N, O and F, is left out, so its count can be short.", "Energies are from the Fermi level, and states are counted down to −12 eV. A shell may have gaps between its marks, so its centre is a mean and needn't be a level. Weight in a distant band can pull a mark far out, and the centre too.", "Densities of states are of both spins, and are converged to about 5%, except beside narrow peaks and in dips. Those at the Fermi level are averaged over about 0.1 eV, so beside a steep edge they take in its tail.", "The rest of the states lies in shells that aren't named, such as most elements' outer s, or in no orbital, as between the atoms. Most metals' empty p shells aren't projected on, so their neighbours' counts and shares take in part of that weight.", "The d shell of Sc is wide enough to take in part of the neighbours' states, so its weight in the filled states and at the Fermi level can be too high."], "structure": {"cell": {"a": 3.218, "b": 4.55, "c": 9.681}, "sites": [["Sc", "2a", 0, 0, 0], ["Zr", "4i", 0, 0, 0.3356], ["N", "2d", 0.5, 0, 0.5], ["N", "4j", 0.5, 0, 0.1644]], "relaxed_in": "r²SCAN", "starting_structure": "a calculated one from the Alexandria database"}, "values": {"filled_shells": {"Sc 3d": {"electrons_per_atom": 1.5, "centre_eV": -4.14, "lower_mark_eV": -6.2, "upper_mark_eV": -0.7}, "Zr 4d": {"electrons_per_atom": 2.4, "centre_eV": -4.31, "lower_mark_eV": -6.5, "upper_mark_eV": -0.6}, "N 2p": {"electrons_per_atom": 4.2, "centre_eV": -4.94, "lower_mark_eV": -6.4, "upper_mark_eV": -3.5}}, "states_at_the_fermi_level_per_eV_per_atom": 0.26, "mean_states_per_eV_per_atom_in_ranges_from_the_fermi_level": {"−1.5 to 0 eV": 0.18, "−0.3 to 0 eV": 0.24, "0 to 0.3 eV": 0.27, "0 to 1.5 eV": 0.34}, "shares_at_the_fermi_level_percent": {"Zr 4d": 63, "N 2p": 18, "Sc 3d": 17, "the rest": 3}, "states_at_the_fermi_level_per_eV_per_atom_of_its_element": {"Sc 3d": 0.26, "Zr 4d": 0.48, "N 2p": 0.091}}, "ground_state": {"method": "r²SCAN", "program": "our DFT code", "energy_above_hull_meV_per_atom": 2, "magnetic_order": "none"}, "notes_on_the_results": {"notes": ["Within 1.5 eV of the Fermi level the density of states, per eV and atom and averaged over about 0.1 eV, is highest (0.43) at the upper end of that range. Within 1.5 eV of the Fermi level it is lowest (0.10) at the lower end of that range."]}, "run_times": {"this_property": ["Our DFT code, r²SCAN single point with density of states (6 atoms, 12×12×12 k-mesh, 21×21×21 k-mesh for the density of states): 23 s on 16 vCPUs (Intel Xeon)."]}}